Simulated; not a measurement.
{"title": "Electromigration barriers: the Y vacancy on Al3Y(10-11)", "crystal": {"formula": "Al3Y", "structure": "D019", "space group": "P6_3/mmc (194)", "r²SCAN conventional cell's edges in Å, and its angles": [6.299, 6.299, 4.569, 90.0, 90.0, 120.0]}, "face": "An ideal cut, bare and relaxed, with no search for a reconstruction or segregation. It has Al outermost. Of this plane's 4 ideal cuts it's the lowest in r²SCAN, at the exact composition. Those cuts are all between whole layers. A face with only part of its top layer wasn't among them, and can be lower.", "method": "Plane-wave PAW DFT, in a periodic slab of 120 atoms, 9.6 Å thick, with its lowest layers held, about 15 Å of vacuum and a dipole correction, at the perfect crystal's lattice at 0 K, with no spin–orbit coupling or zero-point energy. The learned potential PET-MAD proposed the starting structures, and gives none of the values. Structures and vibrations are r²SCAN's, without spin, with 0.25 eV of Gaussian smearing and k-points about 0.22 Å⁻¹ apart. Energies are single points on an interpolated mesh that is twice as fine, extrapolated from 0.15 eV of smearing to none, each with a search for lower electronic and magnetic states at 0.22 Å⁻¹. PBEsol and RPBE take those structures, scaled to their own volumes of the crystal. The smooth cutoff's middle is 360 eV in r²SCAN and 360 eV in the others. In our usual cell, of 72 sites, the defect came too near its own image, so the whole search was repeated in this wider one. Forms or routes that had seemed lower in a narrower cell were then tried in this one by DFT, where they fitted. The runs below include every cell's, and our tests of size began from the usual cells. The chemical potentials come from a bulk cell of 96 sites.", "lab_check": "This method missed its lab check. The main method differed from 11 measured barriers of a metal's own adatom, on faces of Al, Cu, Ir, Rh and W, by 22% on average (9 too high), and gave no value for 1 more. Our limit for passing is 20%. Vacancies, formation energies and compounds' faces are unchecked.", "our_tests": "In r²SCAN, on pure metals, larger slabs moved 47 defects' easiest barriers on average by 5% of their mean size (0.29 eV at most, and 8 by over 10%), their formation energies by 10% (0.22 eV, and 22), and 39 activation energies by 4% (0.28 eV, and 7). Denser k-points moved barriers and activation energies by under 1% on average, and δD's prefactor by up to twofold. Compounds' faces weren't tested so. A search can miss a lower form or route. ", "about": "As this defect travels it carries 1 Y atom the other way. A migration barrier is the highest saddle of the lowest route found on which the defect advances without end, over the lowest form that has the same atoms, which needn't lie on that route. How much it carries depends on its number too, so the activation energy adds its formation energy, with atoms taken from or given to the bulk. That is an effective energy at 300 °C, with the chemical potentials that the bulk's single defects set at the exact composition. δD is its number per area in equilibrium, with its vibrations' entropy, times its diffusion coefficient and an atom's volume, on a terrace with no steps or thermal expansion. Neither δD nor the activation energy is given where it forms for under 0.15 eV in this slab, since a face with so cheap a defect wouldn't stay as it was cut. Rates are from classical harmonic transition-state theory, with the forms in equilibrium with each other, and are poor for barriers under about 0.15 eV. All methods use r²SCAN's vibrations of all the free atoms, in which any mode under 0.7 THz counts as that, but for a saddle's unstable one. Diffusion is that of a walk on the listed hops. A hop with no prefactor of its own takes that of r²SCAN's limiting one, and a form with no vibrations of its own takes the entropy of r²SCAN's lowest. The walk's count of parallel paths can be threefold off. The temperatures stand for a working chip, an accelerated test and the hottest step in making its wiring, at zero pressure. The current's force isn't calculated here. Lengths are in Å, volumes in Å³, charges in e and moments in μB. Directions have three indices. Bader charges are rough, and are left out where the program found their basins unstable. In r²SCAN the Y vacancy on (10-11) rests at 0 K as 2 × Al vacancy, Al on Y's site and Al adatom, which is 0.48 eV lower, and its barrier counts from there.", "search": {"about": "The potential tried hops of near atoms of either element into an empty site, and of two in a chain where one alone fell back. The defect had to stay within about 5 Å across, with at most three further misplaced atoms or empty sites, and no deeper than 1.6 Å. That width left out its displaced neighbours. A second search, from another seed, went on from the first. It sought no saddle over 7 eV. r²SCAN screened the likely hops by single points, and refined the lowest routes by climbing-image elastic bands.", "on the potential": {"forms": 13, "elastic bands": 91}, "in r²SCAN": {"single points": 13, "relaxations": 9, "elastic bands": 10}}, "effective formation energy of its lowest form, eV": {"r²SCAN": 0.33, "PBEsol": 0.54, "RPBE": 0.4, "spread": "0.21 eV, or 49% of their mean size"}, "supercell": [[15.7481, 7.1158, 0.0], [0.0, 14.2316, 0.0], [0.0, 0.0, 25.0]], "top layers of the clean face, in r²SCAN": {"Al": {"mean Bader charge": -0.43}, "Y": {"mean Bader charge": 1.44}}, "forms, with energies over each method's lowest": [{"form": 1, "energy, eV": {"r²SCAN": 0.0, "PBEsol": 0.04, "RPBE": 0.0}, "in r²SCAN": {"parts": [{"part": "Al vacancy", "site's depth under the top": 0.0, "neighbours": {"Al": "1 at 1.70, 1 at 2.70, 1 at 2.84", "Y": "1 at 2.90, 1 at 3.05"}, "neighbours in the perfect cell": {"Al": "3 at 2.68, 1 at 2.82", "Y": "1 at 3.01, 1 at 3.09"}}, {"part": "Al vacancy", "site's depth under the top": 0.0, "neighbours": {"Al": "1 at 2.01, 1 at 2.63, 1 at 2.75, 1 at 2.90, 1 at 4.04", "Y": "1 at 3.05"}, "neighbours in the perfect cell": {"Al": "3 at 2.68, 1 at 2.82", "Y": "1 at 3.01, 1 at 3.09"}}, {"part": "Al on Y's site", "site's depth under the top": 1.6, "neighbours": {"Al": "1 at 2.50, 1 at 2.53, 1 at 2.69, 1 at 2.83, 1 at 2.85, 1 at 2.87, 1 at 3.00", "Y": "1 at 3.21"}}, {"part": "Al adatom", "height over the top": -1.69, "straight beneath": "no atom", "neighbours": {"Al": "1 at 2.53, 2 at 2.63, 1 at 2.76, 1 at 2.90, 1 at 2.96", "Y": "1 at 3.05"}}], "dumbbell": "Al and Al share Y's site, 2.53 Å apart.", "the parts' distances from each other, from an antisite's lattice site": [2.82, 5.23, 4.31, 3.09, 2.9, 1.4], "other atoms far off any site, with that distance": [["Al", 1.21], ["Al", 1.13]], "structure": {"elements, in order": "Al40Y10Al50Y19", "positions": [[4.9304, 6.7703, 6.5], [7.668, 6.7703, 6.5], [3.1496, 1.7271, 7.7439], [6.2992, 4.9527, 8.0222], [4.5184, 14.1412, 9.2661], [1.7808, 14.1412, 9.2661], [1.7808, 2.588, 10.0027], [4.5184, 2.588, 10.0027], [8.08, 13.8861, 6.5], [10.8176, 13.8861, 6.5], [6.2992, 8.8429, 7.7439], [9.4488, 12.0685, 8.0222], [7.668, 7.0254, 9.2661], [4.9304, 7.0254, 9.2661], [4.9304, 9.7038, 10.0027], [7.668, 9.7038, 10.0027], [11.2297, 6.7703, 6.5], [13.9673, 6.7703, 6.5], [9.4488, 15.9586, 7.7439], [12.5985, 19.1842, 8.0222], [10.8176, 14.1412, 9.2661], [8.08, 14.1412, 9.2661], [8.08, 16.8196, 10.0027], [10.8176, 16.8196, 10.0027], [14.3793, 13.8861, 6.5], [1.3688, 6.7703, 6.5], [12.5985, 8.8429, 7.7439], [0.0, 4.9527, 8.0222], [13.9673, 7.0254, 9.2661], [11.2297, 7.0254, 9.2661], [11.2297, 9.7038, 10.0027], [13.9673, 9.7038, 10.0027], [1.7808, 13.8861, 6.5], [4.5184, 13.8861, 6.5], [0.0, 8.8429, 7.7439], [3.1496, 12.0685, 8.0222], [1.3688, 7.0254, 9.2661], [14.3793, 14.1412, 9.2661], [14.3793, 16.8196, 10.0027], [1.3688, 9.7038, 10.0027], [6.2992, 16.141, 7.5912], [3.1496, 4.7704, 8.175], [9.4488, 9.0253, 7.5912], [6.2992, 11.8862, 8.175], [12.5985, 16.1411, 7.5912], [9.4488, 4.7704, 8.175], [0.0, 1.9095, 7.5912], [12.5985, 11.8862, 8.175], [3.1496, 9.0253, 7.5912], [0.0, 11.8862, 8.175], [3.1607, 4.7419, 11.2347], [3.1646, 15.0085, 11.5307], [4.548, 2.9476, 12.7688], [1.8524, 2.9209, 12.7633], [8.0323, 5.6187, 13.3146], [4.5363, 5.6619, 13.4702], [6.3841, 14.8786, 14.9087], [3.1775, 3.823, 15.1079], [4.5088, 5.9086, 16.1668], [6.2982, 11.8635, 11.2335], [6.2994, 7.8845, 11.5291], [7.6162, 10.0398, 12.7269], [4.9419, 10.0235, 12.7476], [11.1286, 12.7776, 13.4678], [7.7265, 12.7709, 13.4861], [6.3344, 10.9082, 15.1471], [7.8427, 12.9601, 16.1399], [11.06, 12.8622, 16.1249], [9.4672, 4.7641, 11.1671], [9.4544, 15.0074, 11.5592], [10.8152, 17.1903, 12.7614], [8.0967, 17.1866, 12.7669], [14.2653, 19.9298, 13.4406], [10.9624, 5.6911, 13.4038], [12.5477, 14.7983, 14.9553], [9.5109, 18.1728, 15.0191], [14.4912, 20.1378, 16.0969], [12.5727, 11.9273, 11.1916], [12.589, 7.7997, 11.8572], [13.9052, 10.1242, 12.6679], [11.1921, 10.1489, 12.6474], [1.7573, 5.6483, 13.4364], [13.9274, 12.7638, 13.4625], [0.4377, 0.628, 14.98], [12.5193, 10.7502, 15.0871], [13.8871, 12.8368, 16.1441], [1.7478, 5.8421, 16.1039], [0.0105, 11.8681, 11.2564], [-0.0013, 7.882, 11.548], [1.3723, 10.0221, 12.7766], [14.4094, 17.1508, 12.7541], [4.972, 12.7327, 13.4792], [1.4264, 12.7705, 13.4944], [3.1216, 7.7116, 14.7767], [0.0476, 10.9153, 15.0678], [1.5636, 12.9117, 16.2038], [4.9751, 12.9599, 16.1498], [9.2483, 6.7332, 15.2879], [13.7689, 8.2363, 14.5793], [11.2385, 8.2329, 14.4513], [6.2882, 4.8415, 11.0648], [6.3085, 14.9171, 11.6873], [3.3138, 15.0171, 14.5753], [6.368, 3.7528, 15.1275], [9.4189, 11.9823, 11.0554], [9.4469, 7.8133, 11.6999], [6.3, 7.8729, 14.5885], [9.3936, 10.5914, 15.0398], [12.6162, 19.0441, 11.0509], [12.5916, 14.9337, 11.6967], [9.4648, 15.1185, 14.6269], [12.6314, 17.8653, 15.1183], [-0.0004, 4.8476, 11.0976], [0.0024, 0.7029, 11.7108], [-0.028, 3.635, 15.0212], [3.1673, 11.9657, 11.0987], [3.1528, 7.7885, 11.6413], [-0.0536, 7.8615, 14.6018], [3.2069, 10.7294, 15.0987]]}}}, {"form": 2, "energy, eV": {"r²SCAN": 0.07, "PBEsol": 0.0, "RPBE": 0.02}, "in r²SCAN": {"parts": [{"part": "Al vacancy", "site's depth under the top": 0.0}, {"part": "Al on Y's site", "site's depth under the top": 1.6}], "the parts' distances from each other, from an antisite's lattice site": [5.23], "other atoms far off any site, with that distance": [["Al", 1.29], ["Al", 1.02]], "its vibrations' entropy over form 1's, in k": 0.7, "its share of these defects at 300 °C": 0.33}}, {"form": 3, "energy, eV": {"r²SCAN": 0.2, "PBEsol": 0.21, "RPBE": 0.21}, "in r²SCAN": {"parts": [{"part": "Al vacancy", "site's depth under the top": 0.0}, {"part": "Al on Y's site", "site's depth under the top": 1.0}], "the parts' distances from each other, from an antisite's lattice site": [5.19], "other atoms far off any site, with that distance": [["Al", 1.49], ["Al", 1.14], ["Al", 0.78]]}}, {"form": 4, "energy, eV": {"r²SCAN": 0.21, "PBEsol": 0.17, "RPBE": 0.18}, "in r²SCAN": {"parts": [{"part": "Al vacancy", "site's depth under the top": 0.0}, {"part": "Al on Y's site", "site's depth under the top": 1.0}], "the parts' distances from each other, from an antisite's lattice site": [5.18], "other atoms far off any site, with that distance": [["Al", 0.61]]}}, {"form": 5, "energy, eV": {"r²SCAN": 0.4, "PBEsol": 0.48, "RPBE": 0.36}, "in r²SCAN": {"parts": [{"part": "Al vacancy", "site's depth under the top": 0.0}, {"part": "Al on Y's site", "site's depth under the top": 1.0}], "the parts' distances from each other, from an antisite's lattice site": [3.01], "other atoms far off any site, with that distance": [["Al", 1.55], ["Al", 1.09], ["Al", 1.03], ["Al", 0.66]]}}, {"form": 6, "energy, eV": {"r²SCAN": 0.48, "PBEsol": 0.43, "RPBE": 0.44}, "in r²SCAN": {"parts": [{"part": "Y vacancy", "site's depth under the top": 1.0}]}}, {"form": 7, "energy, eV": {"r²SCAN": 0.91, "PBEsol": 0.8, "RPBE": 0.79}, "in r²SCAN": {"parts": [{"part": "Y vacancy", "site's depth under the top": 1.6}]}}], "hops, with energies likewise": [{"hop": 1, "from form": 1, "to form": 2, "moves": ["Al goes 2.77 Å", "Al goes 2.27 Å", "Al goes 1.45 Å, from off the sites to Al's site"], "saddle, eV": {"r²SCAN": 0.74, "PBEsol": 0.76, "RPBE": 0.67}}, {"hop": 2, "from form": 6, "to form": 5, "moves": ["Al goes 1.35 Å, from Al's site to off the sites", "Al goes 1.65 Å, from Al's site to off the sites", "Al goes 2.13 Å, from Al's site to off the sites"], "saddle, eV": {"r²SCAN": 0.91, "PBEsol": 0.86, "RPBE": 0.83}}, {"hop": 3, "from form": 7, "to form": 2, "moves": ["Al goes 3.78 Å, from Al's site to off the sites", "Al goes 2.8 Å, from Al's site to Al's site"], "saddle, eV": {"r²SCAN": 1.0, "PBEsol": 0.9, "RPBE": 0.88}}, {"hop": 4, "from form": 1, "to form": 5, "moves": ["Y goes 4.13 Å, from Y's site to Y's site", "Al goes 3.97 Å, from off the sites to Al's site", "Al goes 2.46 Å, from Al's site to off the sites", "Al goes 1.82 Å, from off the sites to Al's site", "Al goes 1.7 Å, from off the sites to Al's site"], "saddle, eV": {"r²SCAN": 2.49, "PBEsol": 2.35, "RPBE": 2.25}, "r²SCAN Vineyard prefactor from form 1, THz": 45000.0}, {"hop": 5, "from form": 7, "to form": 6, "moves": ["Y goes 4.46 Å, from Y's site to Y's site"], "saddle, eV": {"r²SCAN": 3.07, "PBEsol": 2.97, "RPBE": 2.8}}, {"hop": 6, "from form": 7, "to form": 6, "moves": ["Y goes 4.61 Å, from Y's site to Y's site", "Al swings aside and back"], "saddle, eV": {"r²SCAN": 3.87, "PBEsol": 3.88, "RPBE": 3.44}, "r²SCAN Vineyard prefactor from form 1, THz": 2300.0}], "directions": {"along [010]": {"the hops in one period of r²SCAN's route, each in some orientation and sense": [4, 2, 2, 4, 1, 3, 3, 1], "limiting hop": {"r²SCAN": 4, "PBEsol": 4, "RPBE": 4}, "migration barrier, eV": {"r²SCAN": 2.49, "PBEsol": 2.35, "RPBE": 2.25, "spread": "0.24 eV, or 10% of their mean size"}, "each method's limiting saddle over the plain Y vacancy on (10-11), eV": {"r²SCAN": 2.01, "PBEsol": 1.92, "RPBE": 1.81}, "activation energy, with its formation, eV": {"r²SCAN": 2.83, "PBEsol": 2.89, "RPBE": 2.65, "spread": "0.24 eV, or 9% of their mean size"}, "rates": {"r²SCAN unstable mode, i THz": 1.6, "r²SCAN Vineyard prefactor from form 1, in the fixed cell, THz": 45000.0, "doubt": "This prefactor is over a hundred times our hops' median. Higher saddles tend to have larger ones, as they soften more of the vibrations. We haven't tested whether the harmonic approximation holds there, so these rates may be far off.", "prefactor in a method with another limiting hop or lowest form, from r²SCAN's vibrations of those, as used, THz": {"PBEsol": 22000.0}, "log10 of the passages over one such saddle each way, per second, over the number of defects in the lowest form": {"100 °C": {"r²SCAN": -17.0, "PBEsol": -15.4, "RPBE": -13.8, "spread": 3.2}, "300 °C": {"r²SCAN": -5.3, "PBEsol": -4.3, "RPBE": -3.1, "spread": 2.2}, "400 °C": {"r²SCAN": -2.0, "PBEsol": -1.2, "RPBE": -0.2, "spread": 1.8}}}, "log10 of the defect's own diffusion coefficient at 300 °C, in cm²/s": {"r²SCAN": -20.5, "PBEsol": -19.4, "RPBE": -18.5}, "log10 of δD, in cm³/s": {"100 °C": {"r²SCAN": -44.3, "PBEsol": -45.1, "RPBE": -41.9, "spread": 3.2}, "300 °C": {"r²SCAN": -30.9, "PBEsol": -31.5, "RPBE": -29.4, "spread": 2.1}, "400 °C": {"r²SCAN": -27.2, "PBEsol": -27.7, "RPBE": -25.9, "spread": 1.8}}, "doubts": ["Some of these results are doubtful; see the notes after them."], "limiting saddle, in r²SCAN": {"moving atoms": [{"element": "Y", "off the straight line": 1.71, "neighbours": {"Al": "1 at 2.84, 1 at 2.99, 1 at 3.04, 1 at 3.19, 1 at 3.28, 1 at 3.63, 1 at 3.65"}}, {"element": "Al", "off the straight line": 1.43, "neighbours": {"Al": "1 at 2.67, 1 at 2.71, 1 at 2.75, 1 at 2.80, 1 at 2.93, 1 at 3.17, 1 at 3.22", "Y": "1 at 3.19, 1 at 3.25"}}, {"element": "Al", "off the straight line": 0.38, "neighbours": {"Al": "2 at 2.71, 1 at 2.73, 1 at 2.88", "Y": "1 at 3.17, 1 at 3.28"}}, {"element": "Al", "off the straight line": 0.17, "neighbours": {"Al": "1 at 2.60, 2 at 2.70, 1 at 2.72", "Y": "1 at 3.12, 2 at 3.25"}}, {"element": "Al", "off the straight line": 0.22, "neighbours": {"Al": "1 at 2.60, 1 at 2.69, 1 at 2.77", "Y": "1 at 2.91, 1 at 3.08"}}], "structure": {"elements, in order": "Al40Y10Al50Y19", "positions": [[4.9304, 6.7703, 6.5], [7.668, 6.7703, 6.5], [3.1496, 1.7271, 7.7439], [6.2992, 4.9527, 8.0222], [4.5184, 14.1412, 9.2661], [1.7808, 14.1412, 9.2661], [1.7808, 2.588, 10.0027], [4.5184, 2.588, 10.0027], [8.08, 13.8861, 6.5], [10.8176, 13.8861, 6.5], [6.2992, 8.8429, 7.7439], [9.4488, 12.0685, 8.0222], [7.668, 7.0254, 9.2661], [4.9304, 7.0254, 9.2661], [4.9304, 9.7038, 10.0027], [7.668, 9.7038, 10.0027], [11.2297, 6.7703, 6.5], [13.9673, 6.7703, 6.5], [9.4488, 15.9586, 7.7439], [12.5985, 19.1842, 8.0222], [10.8176, 14.1412, 9.2661], [8.08, 14.1412, 9.2661], [8.08, 16.8196, 10.0027], [10.8176, 16.8196, 10.0027], [14.3793, 13.8861, 6.5], [1.3688, 6.7703, 6.5], [12.5985, 8.8429, 7.7439], [0.0, 4.9527, 8.0222], [13.9673, 7.0254, 9.2661], [11.2297, 7.0254, 9.2661], [11.2297, 9.7038, 10.0027], [13.9673, 9.7038, 10.0027], [1.7808, 13.8861, 6.5], [4.5184, 13.8861, 6.5], [0.0, 8.8429, 7.7439], [3.1496, 12.0685, 8.0222], [1.3688, 7.0254, 9.2661], [14.3793, 14.1412, 9.2661], [14.3793, 16.8196, 10.0027], [1.3688, 9.7038, 10.0027], [6.2992, 16.141, 7.5912], [3.1496, 4.7704, 8.175], [9.4488, 9.0253, 7.5912], [6.2992, 11.8862, 8.175], [12.5985, 16.141, 7.5912], [9.4488, 4.7704, 8.175], [0.0, 1.9095, 7.5912], [12.5985, 11.8862, 8.175], [3.1496, 9.0253, 7.5912], [0.0, 11.8862, 8.175], [3.0897, 4.7301, 11.2439], [3.1365, 15.0158, 11.5317], [4.4142, 2.9002, 12.7486], [1.6071, 2.8846, 12.8225], [8.0173, 5.6385, 13.4519], [4.4366, 5.6344, 13.4579], [6.4014, 14.8115, 14.8398], [3.0415, 3.7848, 15.0695], [4.416, 5.8206, 16.1246], [6.2898, 11.8631, 11.244], [6.2853, 7.8918, 11.5292], [7.5835, 10.0325, 12.7431], [4.8699, 10.0424, 12.8076], [11.1422, 12.7268, 13.5134], [7.7617, 12.7511, 13.4633], [6.3213, 10.9327, 15.1488], [7.879, 12.9545, 16.1204], [10.6704, 12.9282, 16.2354], [9.4594, 4.7698, 11.2185], [9.4584, 15.0098, 11.5357], [10.8049, 17.2424, 12.7498], [8.1095, 17.1996, 12.7747], [14.2461, 19.9932, 13.4083], [11.2178, 5.7963, 13.6406], [12.6605, 14.4288, 15.1561], [9.4686, 18.2242, 15.1184], [13.4706, 20.6947, 15.8703], [12.6479, 11.8556, 11.2472], [12.6448, 7.8472, 11.699], [14.1226, 9.9554, 12.9581], [11.336, 10.0921, 12.7211], [1.6515, 5.6343, 13.4547], [14.0229, 12.6691, 13.4804], [-0.1039, 0.9747, 14.2617], [12.4429, 11.1281, 15.2539], [14.5851, 12.5226, 16.1282], [1.5398, 5.7732, 16.0856], [-0.0103, 11.8292, 11.1983], [-0.0032, 7.8956, 11.5408], [1.3619, 10.0557, 12.7884], [14.3925, 17.1986, 12.7298], [4.9782, 12.7516, 13.5112], [1.2784, 12.8249, 13.4028], [3.0382, 7.804, 14.8464], [-0.1053, 10.9903, 14.9991], [0.5789, 13.3549, 16.013], [5.0234, 13.0179, 16.2145], [7.7891, 5.7834, 16.2132], [11.9137, 8.4284, 14.7316], [9.4337, 7.3681, 14.9685], [6.2681, 4.844, 11.1036], [6.2972, 14.9215, 11.6944], [3.1459, 14.9427, 14.6103], [6.2318, 3.6077, 15.0632], [9.463, 11.9427, 11.0768], [9.469, 7.8157, 11.7502], [6.2411, 7.8841, 14.5769], [9.4217, 10.4919, 15.0527], [12.5895, 19.0699, 11.0372], [12.5956, 14.9139, 11.7823], [9.5057, 15.1446, 14.5785], [12.5993, 17.6694, 15.1298], [-0.0138, 4.8586, 11.0305], [0.0291, 0.625, 11.4338], [-1.3424, 2.159, 16.5292], [3.1418, 11.9939, 11.1358], [3.1325, 7.7806, 11.651], [-0.0883, 7.9637, 14.6025], [3.0277, 10.9842, 15.1754]]}}, "notes_on_the_results": {"doubts": ["Hop 4's Vineyard prefactor from form 2 is 22000 THz, about a hundredfold or more from our hops' median. We haven't tested whether the harmonic approximation holds there, so the rates or diffusion that rest on it, in PBEsol and RPBE, may be far off."]}}, "across [010]": {"the hops in one period of r²SCAN's route, each in some orientation and sense": [6, 5], "limiting hop": {"r²SCAN": 6, "PBEsol": 6, "RPBE": 6}, "migration barrier, eV": {"r²SCAN": 3.87, "PBEsol": 3.88, "RPBE": 3.44, "spread": "0.44 eV, or 12% of their mean size"}, "form 1 isn't on this route, whose barrier from its own lowest form is, in eV": {"r²SCAN": 3.39, "PBEsol": 3.45, "RPBE": 3.0}, "activation energy, with its formation, eV": {"r²SCAN": 4.2, "PBEsol": 4.42, "RPBE": 3.84, "spread": "0.58 eV, or 14% of their mean size"}, "rates": {"r²SCAN unstable mode, i THz": 1.4, "r²SCAN Vineyard prefactor from form 1, in the fixed cell, THz": 2300.0, "doubt": "This prefactor is over a hundred times our hops' median. Higher saddles tend to have larger ones, as they soften more of the vibrations. We haven't tested whether the harmonic approximation holds there, so these rates may be far off.", "modes too soft to be harmonic, which count as 0.7 THz, with a slightly unstable one negative": [0.7], "prefactor in a method with another limiting hop or lowest form, from r²SCAN's vibrations of those, as used, THz": {"PBEsol": 1200.0}, "log10 of the passages over one such saddle each way, per second, over the number of defects in the lowest form": {"100 °C": {"r²SCAN": -36.9, "PBEsol": -37.3, "RPBE": -31.1, "spread": 6.2}, "300 °C": {"r²SCAN": -18.7, "PBEsol": -19.1, "RPBE": -14.9, "spread": 4.2}, "400 °C": {"r²SCAN": -13.6, "PBEsol": -14.0, "RPBE": -10.4, "spread": 3.6}}}, "log10 of the defect's own diffusion coefficient at 300 °C, in cm²/s": {"r²SCAN": -33.5, "PBEsol": -33.7, "RPBE": -29.8}, "log10 of δD, in cm³/s": {"100 °C": {"r²SCAN": -63.8, "PBEsol": -66.7, "RPBE": -58.8, "spread": 7.9}, "300 °C": {"r²SCAN": -43.9, "PBEsol": -45.8, "RPBE": -40.7, "spread": 5.1}, "400 °C": {"r²SCAN": -38.4, "PBEsol": -40.1, "RPBE": -35.7, "spread": 4.4}}, "limiting saddle, in r²SCAN": {"moving atoms": [{"element": "Y", "off the straight line": 0.89, "neighbours": {"Al": "1 at 2.84, 1 at 2.90, 1 at 2.97, 1 at 3.09, 1 at 3.12, 1 at 3.33"}}, {"element": "Al", "off the straight line": 1.94, "neighbours": {"Al": "1 at 2.56, 2 at 2.81", "Y": "1 at 2.97"}}], "structure": {"elements, in order": "Al40Y10Al50Y19", "positions": [[4.9304, 6.7703, 6.5], [7.668, 6.7703, 6.5], [3.1496, 1.7271, 7.7439], [6.2992, 4.9527, 8.0222], [4.5184, 14.1412, 9.2661], [1.7808, 14.1412, 9.2661], [1.7808, 2.588, 10.0027], [4.5184, 2.588, 10.0027], [8.08, 13.8861, 6.5], [10.8176, 13.8861, 6.5], [6.2992, 8.8429, 7.7439], [9.4488, 12.0685, 8.0222], [7.668, 7.0254, 9.2661], [4.9304, 7.0254, 9.2661], [4.9304, 9.7038, 10.0027], [7.668, 9.7038, 10.0027], [11.2297, 6.7703, 6.5], [13.9673, 6.7703, 6.5], [9.4488, 15.9586, 7.7439], [12.5985, 19.1842, 8.0222], [10.8176, 14.1412, 9.2661], [8.08, 14.1412, 9.2661], [8.08, 16.8196, 10.0027], [10.8176, 16.8196, 10.0027], [14.3793, 13.8861, 6.5], [1.3688, 6.7703, 6.5], [12.5985, 8.8429, 7.7439], [0.0, 4.9527, 8.0222], [13.9673, 7.0254, 9.2661], [11.2297, 7.0254, 9.2661], [11.2297, 9.7038, 10.0027], [13.9673, 9.7038, 10.0027], [1.7808, 13.8861, 6.5], [4.5184, 13.8861, 6.5], [0.0, 8.8429, 7.7439], [3.1496, 12.0685, 8.0222], [1.3688, 7.0254, 9.2661], [14.3793, 14.1412, 9.2661], [14.3793, 16.8196, 10.0027], [1.3688, 9.7038, 10.0027], [6.2992, 16.141, 7.5912], [3.1496, 4.7704, 8.175], [9.4488, 9.0253, 7.5912], [6.2992, 11.8862, 8.175], [12.5985, 16.141, 7.5912], [9.4488, 4.7704, 8.175], [0.0, 1.9095, 7.5912], [12.5985, 11.8862, 8.175], [3.1496, 9.0253, 7.5912], [0.0, 11.8862, 8.175], [3.1565, 4.7128, 11.2445], [3.1453, 14.9956, 11.6576], [4.4831, 2.9093, 12.7729], [1.7793, 2.8792, 12.8162], [8.0291, 5.6212, 13.4849], [4.6006, 5.6543, 13.4393], [6.4345, 14.4077, 14.9505], [3.2012, 3.795, 15.1132], [4.6823, 5.8808, 16.0732], [7.8326, 5.8166, 16.1814], [6.3488, 11.8675, 11.0903], [6.2785, 7.9254, 11.5394], [7.5223, 10.1491, 12.8195], [4.7644, 10.0346, 12.9774], [11.1397, 12.7603, 13.4438], [7.9574, 12.7636, 13.4812], [9.4237, 7.5512, 14.9262], [6.3977, 11.2654, 15.2925], [8.3419, 13.0087, 16.3915], [11.054, 12.9791, 16.1261], [9.4484, 4.7712, 11.221], [9.4589, 14.9925, 11.516], [10.7912, 17.1732, 12.7055], [8.1289, 17.1811, 12.7277], [14.2874, 19.8928, 13.4674], [10.8351, 5.6205, 13.4722], [12.5389, 14.7595, 14.7985], [9.4258, 18.1334, 15.1784], [11.0128, 5.8477, 16.1749], [14.0357, 20.0888, 16.1136], [12.599, 11.8668, 11.2191], [12.5891, 7.885, 11.5131], [13.9611, 10.0371, 12.7579], [11.2736, 10.0542, 12.7074], [1.8201, 5.6299, 13.4467], [13.9254, 12.7288, 13.463], [-0.1098, 0.6163, 14.7719], [12.5476, 10.9567, 15.1097], [13.9109, 12.9679, 16.1751], [1.8835, 5.9041, 16.0952], [0.0271, 11.8443, 11.2859], [0.0207, 7.9043, 11.5295], [1.4771, 10.0247, 12.9298], [14.414, 17.1389, 12.7678], [5.2426, 12.6523, 13.2489], [1.2917, 12.8017, 13.5888], [3.2181, 7.8154, 14.7216], [-0.1464, 10.9041, 15.0989], [0.8998, 12.9419, 16.45], [5.9876, 13.0875, 17.3871], [6.3082, 4.8532, 11.0705], [6.3475, 14.9336, 11.6974], [6.3286, 3.4488, 15.0686], [9.4687, 11.9339, 11.0359], [9.4218, 7.8342, 11.735], [6.3625, 7.9876, 14.6062], [9.4879, 10.5532, 15.0666], [12.6013, 19.0694, 11.0752], [12.6043, 14.9129, 11.6697], [9.4986, 15.1512, 14.5468], [12.5173, 17.7403, 15.0689], [-0.0035, 4.8623, 11.1169], [-0.0324, 0.6715, 11.6351], [12.5068, 7.9656, 14.5308], [-0.0244, 3.7122, 15.1177], [3.1516, 11.9986, 11.1545], [3.1498, 7.7906, 11.6329], [-0.0411, 7.8177, 14.58], [3.6482, 13.131, 15.5524]]}}}}, "in a cell of 72 sites, which isn't used": {"effective formation energy, eV": {"r²SCAN": 0.35, "PBEsol": 0.57, "RPBE": 0.41}, "migration barrier, eV": {"along [010]": {"r²SCAN": 2.18, "PBEsol": 1.87, "RPBE": 1.9}, "across [010]": {"r²SCAN": 3.86, "PBEsol": 3.88, "RPBE": 3.44}}}, "for reference, copper's vacancy on (111), calculated alike": {"migration barrier, eV": {"r²SCAN": 0.74, "PBEsol": 0.75, "RPBE": 0.63}, "activation energy, with its formation, eV": {"r²SCAN": 1.61, "PBEsol": 1.68, "RPBE": 1.35}}, "doubts": ["Some of these results are doubtful; see the notes after them."], "notes_on_the_results": {"doubts": ["Its lowest form, or one on its route, disturbs atoms half a cell apart, and so feels its own image. A larger cell could change its energies by more than in our tests. ", "From r²SCAN with 72 sites to r²SCAN with the 120 that are used, its barrier along [010] goes from 2.18 to 2.49 eV. That may come from the cell, or from a form or route that one search missed.", "In r²SCAN the Al adatom on (10-11) forms for under 0.15 eV, so in equilibrium this face wouldn't stay as it was cut."]}, "run_times": ["r²SCAN relaxation of the crystal, and its stresses in each functional, in the DFT code (8 atoms): 59 s on 16 vCPUs (AMD EPYC).", "r²SCAN relaxation of the clean face in the DFT code (24 atoms): 43 s on 16 vCPUs (Intel Xeon).", "r²SCAN relaxation, 29 runs (71 to 120 atoms): 8 to 23 s each on one H100.", "r²SCAN single point, with a search for lower electronic states, in the DFT code, 26 runs (71 to 120 atoms): 16 to 46 s each on one H100.", "PBEsol single point, with a search for lower electronic states, in the DFT code, 26 runs (71 to 120 atoms): 12 to 30 s each on one H100.", "RPBE single point, with a search for lower electronic states, in the DFT code, 26 runs (71 to 120 atoms): 12 to 31 s each on one H100.", "r²SCAN vibrations in the DFT code, 2 runs (72 to 120 atoms): 44 to 66 s each on one H100.", "search for forms and paths on a learned potential, 3 runs (71 to 119 atoms): 838 to 1,005 s each on 16 vCPUs (AMD EPYC).", "r²SCAN single points on proposed structures in the DFT code, 5 runs (71 to 119 atoms): 11 to 23 s each on one H100.", "r²SCAN climbing-image elastic band in the DFT code, 15 runs (71 to 119 atoms): 23 to 81 s each on one H100.", "r²SCAN vibrations, for some of the atoms, in the DFT code, 34 runs (71 to 119 atoms): 62 to 118 s each on one H100."]}